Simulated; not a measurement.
{"property": "hyperfine couplings of a paramagnetic defect, as ESR and ENDOR would see them", "host": "α-Al₂O₃", "formula": "Al2O3", "defect": "Ca on a site of Al next to an interstitial H", "symbol": "Ca_Al–H_i", "charge": -1, "spin_S": "1/2", "method": "Every coupling is calculated by DFT, and not measured, in the plane-wave PAW program VASP 6.6.1 (a patched build), with the tensors as in Szász, Hornos, Marsman and Gali (Phys. Rev. B 88, 075202). Each is under its method's name: the screened hybrid HSE06; DD-PBE0, an unscreened hybrid with a share of 1/ε∞ = 0.322 of exact exchange (with ε∞ from r²SCAN in our DFT code); the meta-GGA r²SCAN; or the GGA PBEsol. With less exact exchange a trapped carrier tends to spread further. The cell has 190 sites, on r²SCAN's lattice from our DFT code, with the Γ point alone, a cutoff of 400 eV and the PAW files Al_GW, Ca_sv_GW, H and O. The starting structure and the spin came from an earlier search over sites, shapes and spins, in r²SCAN and HSE06 in our DFT code. HSE06 relaxed it at that spin, aiming at forces under 0.05 eV/Å. Each method was then made self-consistent at that one structure and spin, from HSE06's orbitals. The contact term includes VASP's perturbative term for the core's polarisation at O, which VASP finds with a GGA's potential in every method. It leaves out the frozen core's polarisation at Al and Ca. The calculation is scalar-relativistic, with no spin–orbit coupling, and so has no g shift and no orbital term. It has no vibrations either. Nuclear spins, moments and abundances are from EasySpin's table, after Stone (IAEA INDC(NDS)-0658 and 0650).", "lab_check": "For nuclei other than transition-metal guests' own, the method passed its check against 73 measured couplings of 45 centres: HSE06's median error in a coupling's size was 7%, with 65 within 30%. DD-PBE0's was 7%, r²SCAN's 10% and PBEsol's 19%. HSE06's median error in 16 measured quadrupole couplings' sizes was 8%, and 58 of 71 centres had the point group of their source's model. Signs weren't checked, and many of the measured values were read from abstracts or from others' tables. Another 8 measured centres have no finished calculation.", "known_error": "In tests in HSE06 on a few centres, the largest coupling of the atom with the most spin changed by up to 7% in a cell twice as large (5 centres, in SiC, AlN, Si₃N₄ and HfO₂), by up to 3% with a higher cutoff and finer grids (9 centres), and by under 1% when relaxed further (10). In the first two of those tests, weaker couplings changed by up to 11% and 6%. All of those were at the Γ point. For five more centres in smaller cells of InGaZnO₄, In₂O₃ and ZnO, three of them at a mean-value point, the higher cutoff and finer grids changed none by over 4%. In narrower gaps the spin reaches further, and the errors are larger: for Se⁺ in Si, in PBEsol, 512 sites on a mesh changed the nearest Si's coupling by about 20%, and a weaker one by over a factor of two. Each PAW file was tested on a few small radicals or free ions, against all-electron X2C in PySCF in the same functional, with the coupling's operator by our own code. Each isotope below has VASP's error in a for the worst test with s-like spin, and for the worst with pure p or d spin, whose a comes from polarisation alone, where there was such a test. Those errors are percentages of the all-electron HSE06 value, and a positive one lies on the side away from zero. With p or d spin, much of r²SCAN's and PBEsol's difference from HSE06 in a is this error in the core's treatment, so b and the atoms' spins compare the functionals more fairly. The field gradients weren't tested in that way. Quadrupole couplings of B, Zn, Ga, Ge and In may be somewhat off. Searching 61 defects again, with three times the random moves, found a lower state at 7 of their 183 stable charges (4%).", "definitions": "Couplings are for H = S·A·I, with the state's whole spin S, and include the sign of the isotope's magnetic moment. The isotropic part a is the contact term. The axial part b is half of the dipolar principal value of largest size, so an axial tensor has a + 2b along its axis and a − b across it. At g = 2, 28.0 MHz splits a line by 1 mT. Vzz is the electric field gradient's principal value of largest size, and η is |Vxx − Vyy|/|Vzz|. In the methods other than HSE06, b and Vzz are from the principal values whose axes lie nearest to HSE06's. An atom's spin is the net spin, in electrons, of all the space that is nearer to it than to any other atom, so a vacancy's is shared among its neighbours. The parts by angular momentum are those within its PAW sphere, which misses much of a diffuse orbital and can take in some of a neighbour's. Places are in Å from the defect's middle. They and the axes are in the Cartesian frame of the primitive cell below. A small v is a vacancy.", "notes": ["In the search this charge was never the lowest, at any Fermi level in the gap, so it would be seen only out of equilibrium, as after light or irradiation.", "The quadrupole coupling of Al may be somewhat too small, through its PAW file."], "structure_in_HSE06": {"in_words": "One Ca lies on a 6-fold site of Al, with 6 O at 2.07 to 2.29 Å. One H lies between the sites, with 2 Al at 1.91 to 1.99 Å and 6 O at 1.98 to 2.15 Å. Those two atoms are 2.71 Å apart.", "atoms_as_element_x_y_z_spin": ["Ca -1.16 -0.65 0.26 0.00", "H 1.16 0.65 -0.26 0.66", "Al 1.22 0.71 -2.16 0.00", "O -0.34 1.13 0.95 0.05", "Al 1.25 0.77 1.72 0.00", "O 0.37 -0.75 -1.45 0.07", "O 1.97 -0.79 0.89 0.05", "O 2.92 0.62 -1.34 0.05", "O 0.47 2.27 -1.34 0.05", "O -0.06 -2.29 0.91 0.00", "O -3.13 -0.77 0.91 0.00", "O 2.18 2.16 0.89 0.03", "O -1.89 0.72 -1.40 0.00", "O -1.98 -1.96 -1.41 0.00"]}, "spin_on_all_atoms_by_element": {"HSE06": {"Al": 0.02, "Ca": 0.0, "H": 0.66, "O": 0.32}, "DD-PBE0": {"Al": 0.02, "Ca": 0.0, "H": 0.67, "O": 0.32}, "r²SCAN": {"Al": 0.02, "Ca": 0.0, "H": 0.65, "O": 0.33}, "PBEsol": {"Al": 0.03, "Ca": 0.0, "H": 0.61, "O": 0.36}}, "isotopes": {"¹H": {"I": "1/2", "γ/2π_MHz/T": 42.577, "natural_abundance_percent": 99.9885, "tests_on_radicals": {"with s-like spin": {"all_electron_a_in_HSE06_MHz": 1440, "VASP's_error_percent": {"HSE06": 0, "r²SCAN": 1, "PBEsol": 0}}}}, "⁴³Ca": {"I": "7/2", "γ/2π_MHz/T": -2.869, "Q_barn": -0.0408, "natural_abundance_percent": 0.135, "tests_on_radicals": {"with s-like spin": {"all_electron_a_in_HSE06_MHz": -299, "VASP's_error_percent": {"HSE06": 2, "r²SCAN": 3, "PBEsol": 3}}, "VASP's_error_in_b_in_HSE06_percent": -3}}, "¹⁷O": {"I": "5/2", "γ/2π_MHz/T": -5.774, "Q_barn": -0.0256, "natural_abundance_percent": 0.038, "tests_on_radicals": {"with s-like spin": {"all_electron_a_in_HSE06_MHz": -275, "VASP's_error_percent": {"HSE06": 3, "r²SCAN": 15, "PBEsol": 6}}, "with pure p spin": {"all_electron_a_in_HSE06_MHz": -58.8, "VASP's_error_percent": {"HSE06": 5, "r²SCAN": 69, "PBEsol": 19}}, "VASP's_error_in_b_in_HSE06_percent": 2}}, "²⁷Al": {"I": "5/2", "γ/2π_MHz/T": 11.103, "Q_barn": 0.1466, "natural_abundance_percent": 100.0, "tests_on_radicals": {"with s-like spin": {"all_electron_a_in_HSE06_MHz": 640, "VASP's_error_percent": {"HSE06": -1, "r²SCAN": -5, "PBEsol": 0}}, "with pure p spin": {"all_electron_a_in_HSE06_MHz": -118, "VASP's_error_percent": {"HSE06": 4, "r²SCAN": 11, "PBEsol": -4}}, "VASP's_error_in_b_in_HSE06_percent": 0}}}, "about_the_shells": "No symmetry was imposed on the runs. The approximate point group has those of the crystal's operations that keep the nearby atoms within 0.07 Å (0.2 Å in a flexible network, if its bonds match), and the main spins and their couplings within 15%, in HSE06 or on a mesh if one was run. Spins and tensors are averaged over it, since the supercell and its k-point often have less symmetry than the defect. Where they split like nuclei by more than that, the group found is too low. A shell is the nuclei of one element that lie about as far from the defect's middle and whose principal values match within about 5% of the largest, by symmetry or by chance. Its values are their mean, and its place, neighbours and axis are those of one of them. Only the defect's own atoms, those with the most spin and the most strongly coupled are given, and none that lies nearly as close to the defect's image in the next cell. The values are for one frozen structure, whose spin can be gathered on fewer atoms than ESR finds. A real centre that hops or tunnels between like distortions shows their average, and one on another of the host's sites may differ.", "approximate_point_group": "C1", "shells": [{"nucleus": "¹H", "count": 1, "role": "the defect's own and the one with the most spin in HSE06", "place_Å": "1.16 0.65 -0.26", "neighbours": "2 Al at 1.91 to 1.99 Å and 6 O at 1.98 to 2.15 Å", "spin_on_each_atom": {"HSE06": 0.659, "DD-PBE0": 0.668, "r²SCAN": 0.653, "PBEsol": 0.61}, "spin_in_its_sphere_in_HSE06": {"s": 0.365, "p": 0.001}, "isotropic_a_MHz": {"HSE06": 1404, "DD-PBE0": 1425, "r²SCAN": 1428, "PBEsol": 1262}, "axial_b_MHz": {"HSE06": 7.34, "DD-PBE0": 7.37, "r²SCAN": 7.54, "PBEsol": 7.28}, "principal_values_in_HSE06_MHz": [1419, 1399, 1395], "axis_of_b_in_HSE06": "0.03 -0.05 1.00"}, {"nucleus": "⁴³Ca", "count": 1, "role": "the defect's own", "place_Å": "-1.16 -0.65 0.26", "from_the_nearest_atom_with_the_most_spin_Å": 2.71, "neighbours": "6 O at 2.07 to 2.29 Å", "spin_on_each_atom": {"HSE06": -0.002, "DD-PBE0": -0.002, "r²SCAN": -0.002, "PBEsol": -0.002}, "spin_in_its_sphere_in_HSE06": {"s": -0.001, "d": -0.002}, "isotropic_a_MHz": {"HSE06": 1.33, "DD-PBE0": 1.4, "r²SCAN": 1.5, "PBEsol": 1.12}, "axial_b_MHz": {"HSE06": -0.12, "DD-PBE0": -0.12, "r²SCAN": -0.09, "PBEsol": -0.13}, "principal_values_in_HSE06_MHz": [1.47, 1.44, 1.09], "axis_of_b_in_HSE06": "0.78 0.61 -0.09", "quadrupole_coupling_eQVzz/h_MHz": {"HSE06": -4.03, "DD-PBE0": -4.06, "r²SCAN": -4.05, "PBEsol": -3.99}, "η_in_HSE06": 0.3}, {"nucleus": "¹⁷O", "count": 1, "place_Å": "0.37 -0.75 -1.45", "from_the_nearest_atom_with_the_most_spin_Å": 2.0, "neighbours": "3 Al at 1.84 to 1.92 Å, 1 H at 2.00 Å and 1 Ca at 2.29 Å", "spin_on_each_atom": {"HSE06": 0.074, "DD-PBE0": 0.073, "r²SCAN": 0.077, "PBEsol": 0.081}, "spin_in_its_sphere_in_HSE06": {"s": 0.006, "p": 0.063}, "isotropic_a_MHz": {"HSE06": -51.5, "DD-PBE0": -53.0, "r²SCAN": -55.1, "PBEsol": -48.0}, "core's_part_of_a_in_HSE06_MHz": 10.4, "axial_b_MHz": {"HSE06": -13.6, "DD-PBE0": -13.5, "r²SCAN": -14.1, "PBEsol": -13.8}, "principal_values_in_HSE06_MHz": [-78.6, -38.0, -37.9], "axis_of_b_in_HSE06": "0.30 0.76 0.58", "quadrupole_coupling_eQVzz/h_MHz": {"HSE06": 3.28, "DD-PBE0": 3.31, "r²SCAN": 3.17, "PBEsol": 3.01}, "η_in_HSE06": 0.63}, {"nucleus": "¹⁷O", "count": 1, "place_Å": "-0.34 1.13 0.95", "from_the_nearest_atom_with_the_most_spin_Å": 1.98, "neighbours": "3 Al at 1.81 to 1.93 Å, 1 H at 1.98 Å and 1 Ca at 2.08 Å", "spin_on_each_atom": {"HSE06": 0.053, "DD-PBE0": 0.052, "r²SCAN": 0.054, "PBEsol": 0.056}, "spin_in_its_sphere_in_HSE06": {"s": 0.006, "p": 0.043}, "isotropic_a_MHz": {"HSE06": -52.2, "DD-PBE0": -53.2, "r²SCAN": -55.4, "PBEsol": -49.7}, "core's_part_of_a_in_HSE06_MHz": 6.67, "axial_b_MHz": {"HSE06": -9.45, "DD-PBE0": -9.43, "r²SCAN": -9.79, "PBEsol": -9.5}, "principal_values_in_HSE06_MHz": [-71.1, -42.8, -42.7], "axis_of_b_in_HSE06": "0.78 -0.27 -0.57", "quadrupole_coupling_eQVzz/h_MHz": {"HSE06": 3.65, "DD-PBE0": 3.67, "r²SCAN": 3.61, "PBEsol": 3.5}, "η_in_HSE06": 0.6}, {"nucleus": "¹⁷O", "count": 1, "place_Å": "1.97 -0.79 0.89", "from_the_nearest_atom_with_the_most_spin_Å": 2.01, "neighbours": "4 Al at 1.86 to 2.01 Å and 1 H at 2.01 Å", "spin_on_each_atom": {"HSE06": 0.054, "DD-PBE0": 0.054, "r²SCAN": 0.056, "PBEsol": 0.058}, "spin_in_its_sphere_in_HSE06": {"s": 0.005, "p": 0.045}, "isotropic_a_MHz": {"HSE06": -42.8, "DD-PBE0": -43.9, "r²SCAN": -45.6, "PBEsol": -40.7}, "core's_part_of_a_in_HSE06_MHz": 7.39, "axial_b_MHz": {"HSE06": -9.96, "DD-PBE0": -9.94, "r²SCAN": -10.3, "PBEsol": -9.98}, "principal_values_in_HSE06_MHz": [-62.8, -32.9, -32.8], "axis_of_b_in_HSE06": "-0.46 0.74 -0.48", "quadrupole_coupling_eQVzz/h_MHz": {"HSE06": 2.12, "DD-PBE0": 2.14, "r²SCAN": 2.03, "PBEsol": 1.93}, "η_in_HSE06": 0.48}, {"nucleus": "¹⁷O", "count": 1, "place_Å": "2.92 0.62 -1.34", "from_the_nearest_atom_with_the_most_spin_Å": 2.06, "neighbours": "4 Al at 1.86 to 1.98 Å and 1 H at 2.06 Å", "spin_on_each_atom": {"HSE06": 0.048, "DD-PBE0": 0.047, "r²SCAN": 0.049, "PBEsol": 0.052}, "spin_in_its_sphere_in_HSE06": {"s": 0.004, "p": 0.039}, "isotropic_a_MHz": {"HSE06": -36.9, "DD-PBE0": -37.8, "r²SCAN": -39.4, "PBEsol": -35.1}, "core's_part_of_a_in_HSE06_MHz": 6.52, "axial_b_MHz": {"HSE06": -8.86, "DD-PBE0": -8.84, "r²SCAN": -9.15, "PBEsol": -8.96}, "principal_values_in_HSE06_MHz": [-54.7, -28.1, -28.0], "axis_of_b_in_HSE06": "0.89 0.00 -0.46", "quadrupole_coupling_eQVzz/h_MHz": {"HSE06": 2.37, "DD-PBE0": 2.39, "r²SCAN": 2.29, "PBEsol": 2.18}, "η_in_HSE06": 0.51}, {"nucleus": "¹⁷O", "count": 1, "place_Å": "0.47 2.27 -1.34", "from_the_nearest_atom_with_the_most_spin_Å": 2.06, "neighbours": "4 Al at 1.86 to 1.98 Å and 1 H at 2.06 Å", "spin_on_each_atom": {"HSE06": 0.047, "DD-PBE0": 0.047, "r²SCAN": 0.048, "PBEsol": 0.051}, "spin_in_its_sphere_in_HSE06": {"s": 0.004, "p": 0.039}, "isotropic_a_MHz": {"HSE06": -37.0, "DD-PBE0": -37.9, "r²SCAN": -39.4, "PBEsol": -35.1}, "core's_part_of_a_in_HSE06_MHz": 6.38, "axial_b_MHz": {"HSE06": -8.7, "DD-PBE0": -8.68, "r²SCAN": -8.99, "PBEsol": -8.76}, "principal_values_in_HSE06_MHz": [-54.4, -28.3, -28.2], "axis_of_b_in_HSE06": "-0.41 0.81 -0.42", "quadrupole_coupling_eQVzz/h_MHz": {"HSE06": 2.26, "DD-PBE0": 2.28, "r²SCAN": 2.18, "PBEsol": 2.08}, "η_in_HSE06": 0.61}, {"nucleus": "²⁷Al", "count": 1, "place_Å": "1.22 0.71 -2.16", "from_the_nearest_atom_with_the_most_spin_Å": 1.91, "neighbours": "6 O at 1.84 to 1.98 Å and 1 H at 1.91 Å", "spin_on_each_atom": {"HSE06": 0.004, "DD-PBE0": 0.003, "r²SCAN": 0.002, "PBEsol": 0.007}, "spin_in_its_sphere_in_HSE06": {"s": -0.003, "d": 0.006}, "isotropic_a_MHz": {"HSE06": -29.0, "DD-PBE0": -30.2, "r²SCAN": -29.4, "PBEsol": -16.9}, "axial_b_MHz": {"HSE06": 3.25, "DD-PBE0": 3.26, "r²SCAN": 3.01, "PBEsol": 3.45}, "principal_values_in_HSE06_MHz": [-32.3, -32.2, -22.5], "axis_of_b_in_HSE06": "-0.01 0.01 1.00", "quadrupole_coupling_eQVzz/h_MHz": {"HSE06": -3.54, "DD-PBE0": -3.6, "r²SCAN": -3.39, "PBEsol": -3.29}, "η_in_HSE06": 0.51}], "agreement_between_methods": {"about": "Each is against HSE06. The overlap is 1 − Σ|s − s′|/Σ(|s| + |s′|) over all atoms, and is 1 where their spins are the same. The counts and the mean are over the shells above that have a principal value of 5 MHz or more in HSE06, and the mean is of the changes' sizes, in the principal value whose axis lies nearest to that of HSE06's largest.", "DD-PBE0": {"overlap_of_the_atoms'_spins": 0.99, "shells_with_the_same_sign_of_a": "7 of 7", "same_strongest_shell": true, "mean_change_in_the_largest_principal_value_percent": 2}, "r²SCAN": {"overlap_of_the_atoms'_spins": 0.99, "shells_with_the_same_sign_of_a": "7 of 7", "same_strongest_shell": true, "mean_change_in_the_largest_principal_value_percent": 4}, "PBEsol": {"overlap_of_the_atoms'_spins": 0.95, "shells_with_the_same_sign_of_a": "7 of 7", "same_strongest_shell": true, "mean_change_in_the_largest_principal_value_percent": 9}}, "host_crystal": {"space_group": "R-3c", "primitive_cell_Å": ["-4.7596 0.0000 0.0000", "2.3798 -4.1219 0.0000", "-2.3798 1.3740 4.3321"], "supercell_matrix": [[-2, -3, -1], [0, 2, -1], [3, 0, -1]], "nearest_image_Å": 12.7}, "run_times": ["a rough start in PBEsol or PBEsol+U, an HSE06 relaxation, and the couplings in HSE06 and then in the three other methods, in VASP (191 atoms): 2,529 s on 16 vCPUs (Intel Xeon)."]}